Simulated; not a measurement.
{"formula": "Cd4MnTe5", "space_group": "I-4", "property": "Bader charges", "method": {"name": "r²SCAN+rVV10, with Bader's analysis of the density", "program": "our DFT code", "known_error": "In our tests on over 100 crystals, our DFT code's and VASP's mean charges of an element differed by 0.01 e in the median, and by about 0.3 e at most, in perchlorates, where our DFT code's match a calculation with all the electrons."}, "notes": ["Sites are numbered by element in the order of the structure's list, and are given only where an element's atoms differ by 0.05 e or more.", "A Bader charge is not an oxidation state: in a salt it's usually smaller, and in an alloy it also counts how the atoms share the space.", "Our own script averages the atoms' charges, and gives any maximum of the density on a bond between two like atoms of a non-metal or metalloid to those atoms.", "The values leave out spin–orbit coupling.", "The remaining notes are on the crystal's structure and ground state.", "Without a U, the gap in r²SCAN+rVV10 of a compound with moments on an open d shell can be several times too narrow.", "With spin–orbit coupling a gap in r²SCAN+rVV10 is usually too narrow, so it needn't be nearer the real one than the gap without.", "r²SCAN+rVV10 can choose the wrong magnetic order, or give one to a crystal that really has none."], "caution": "The crystal's structure or ground state is in some doubt; see the notes after the results.", "structure": {"cell": {"a": 10.23, "c": 6.471}, "sites": [["Cd", "8g", 0.1003, 0.2981, 0.5006], ["Mn", "2a", 0, 0, 0], ["Te", "2c", 0, 0.5, 0.25], ["Te", "8g", 0.0969, 0.8051, 0.7582]], "relaxed_in": "r²SCAN+rVV10", "starting_structure": "a calculated one from the Materials Project"}, "values": {"mean_charges_e": {"Cd": 0.61, "Mn": 0.98, "Te": -0.68}, "charges_of_unlike_sites_e": {"Te1": -0.61, "Te2": -0.7}, "mean_basin_volumes_Å3": {"Cd": 24.5, "Mn": 17.5, "Te": 44.6}}, "ground_state": {"method": "r²SCAN+rVV10", "program": "our DFT code", "energy_above_hull_meV_per_atom": 7, "magnetic_order": "antiferromagnetic"}, "notes_on_the_results": {"notes": ["The remaining notes are on the crystal's structure and ground state.", "The ground state's band edges weren't searched for again with spin–orbit coupling, so its gap with that may be too wide."]}, "run_times": {"this_property": ["Our DFT code, r²SCAN+rVV10 single point with Bader charges (20 atoms, 54 k-points, spin-polarised): 35 s on 16 vCPUs (AMD EPYC)."]}}